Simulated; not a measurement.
{"formula": "ZnTe", "space_group": "P6_422", "property": "Raman spectrum", "method": {"name": "harmonic modes at Γ, from force constants by displacements in r²SCAN+rVV10, and Born charges and Raman tensors by perturbation theory in r²SCAN, with Placzek's formula for a powder's areas at 532 nm and 300 K, off resonance", "program": "The DFT code, with our own scripts for the modes, their symmetries and their areas", "known_error": "In our tests on 40 insulators, half of 110 measured Raman lines were met within 1.4%, and nine in ten within 7%; the line of largest area was the one that is measured strongest in 8 of 10 crystals (whose spectra we took from memory), and no efficiency was set against a measured one."}, "notes": ["Strongest means of largest area. Widths aren't calculated, and a narrow line may stand taller.", "Only a few kinds of bond are examined in naming a mode's motion, so it may also stretch others.", "Stability away from Γ wasn't calculated.", "The values leave out spin–orbit coupling.", "The remaining notes are on the crystal's structure and ground state.", "Without spin–orbit coupling, a narrow gap in r²SCAN+rVV10 of a compound of Sb, Te, Hg or Tl can be too wide as well as too narrow.", "With spin–orbit coupling a gap in r²SCAN+rVV10 is usually too narrow, so it needn't be nearer the real one than the gap without."], "caution": "Some of these results are doubtful; see the notes after them.", "values": {"lines_allowed_by_symmetry": 5, "strongest_line_cm-1": 57, "strongest_line_percent_of_area": 33, "strongest_line_efficiency_1e-9_per_cm_per_sr": 1700, "total_efficiency_1e-9_per_cm_per_sr": 5000, "lines": [{"frequency_cm-1": 57, "symmetry": "E1", "area_percent_of_strongest": 100, "kinetic_energy_and_motion": "Zn 55%, Te 45%"}, {"frequency_cm-1": 122, "symmetry": "E2", "area_percent_of_strongest": 66, "kinetic_energy_and_motion": "Te 76%, Zn 24%"}, {"frequency_cm-1": 138, "symmetry": "E1", "area_percent_of_strongest": 79, "kinetic_energy_and_motion": "Te 66%, Zn 34%"}, {"frequency_cm-1": 178, "symmetry": "E1", "area_percent_of_strongest": 2, "kinetic_energy_and_motion": "Zn 77%, Te 23%; stretches Zn–Te"}, {"frequency_cm-1": 187, "symmetry": "E2", "area_percent_of_strongest": 51, "kinetic_energy_and_motion": "Zn 76%, Te 24%; stretches Zn–Te"}], "optical_modes_by_where_symmetry_allows_them": {"Raman": "2E2", "infrared": "A2", "Raman and infrared": "3E1", "neither Raman nor infrared": "2B1 + 2B2"}, "mean_electronic_permittivity": 10.86}, "measured": ["Measured on ZnTe (F-43m): electronic permittivity 7.3 (optical dielectric constant).", "Measured on ZnTe (F-43m): electronic permittivity 7.28.", "Measured on ZnTe (F-43m): electronic permittivity 7.28 (300 K)."], "structure": {"cell": {"a": 4.272, "c": 9.674}, "sites": [["Zn", "3c", 0.5, 0, 0], ["Te", "3d", 0.5, 0, 0.5]], "relaxed_in": "r²SCAN+rVV10", "starting_structure": "a calculated one from the Materials Project"}, "ground_state": {"method": "r²SCAN+rVV10", "program": "dft", "energy_above_hull_meV_per_atom": 141, "magnetic_order": "none"}, "notes_on_the_results": {"notes": ["The line at 138 cm⁻¹ is 79% as strong as the strongest, so the calculation's error could make them change places.", "With a least direct gap of only 1.06 eV in r²SCAN+rVV10, the Raman strengths are rough, and in our test a gap of 1.2 eV gave ZnO the wrong strongest line. They grow fast as a gap narrows, so any error in the gap shows in them, and a laser of 2.33 eV that is near the real gap, or above it, gives other strengths, by resonance.", "Polar modes are given at their transverse frequencies, with only the Raman area that is scattered within about 15 cm⁻¹ of those. Their longitudinal and oblique waves scatter at other frequencies, up to 206 cm⁻¹, and are left out of the lines, the total and the shares.", "The remaining notes are on the crystal's structure and ground state.", "The crystal's relaxation began in space group P3_121 with 6 atoms in the primitive cell, and ended within 0.03 Å of the higher symmetry of space group P6_422.", "The crystal lies 141 meV per atom above another structure of this formula, a measured one (COD 1540181) in space group F-43m."]}, "run_times": {"this_property": ["r²SCAN+rVV10 finite-difference Γ-point phonons with their ground state (6 atoms, 243 k-points): 31 s on 16 vCPUs (AMD EPYC).", "r²SCAN DFPT permittivity and Born charges with their ground state (6 atoms, 243 k-points, further k-points of its own for the field's response): 34 s on 16 vCPUs (AMD EPYC).", "r²SCAN DFPT Raman tensors and χ⁽²⁾ with their ground state (6 atoms, 108 k-points, 500-point k-mesh for the density and further k-points of its own for the field's response): 4.1 min on 16 vCPUs (AMD EPYC).", "Together these used 83 vCPU-minutes."]}}